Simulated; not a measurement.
{"formula": "NaCu3Ru4O12", "space_group": "Im-3", "property": "phonon spectrum", "method": {"name": "harmonic phonons by finite displacements in r²SCAN", "program": "The DFT code for the forces and phonopy 4.13 for the interpolation, with our own scripts for the force constants and sums", "known_error": "In our tests on crystals that r²SCAN makes magnetic metals, the highest optical frequency at Γ, without any longitudinal shift, was typically 4% from the measured one and at worst 19% (12 crystals), but it gave a stable ferromagnet (hcp Co) a large imaginary mode in two programs."}, "notes": ["The force constants are from frozen waves at 3 distinct wavevectors, on a superlattice that is at least 12 Å across.", "The electrons are smeared by 0.15 eV, which weakens any anomaly that comes from the Fermi surface.", "The sums over the modes are given whether or not the crystal survives to each temperature, and leave out anharmonicity, thermal expansion, the electrons' part and the spins' part.", "The forces are those of its calculated ferrimagnetic order at 0 K.", "The k-points can move a metal's low modes far: in our tests a denser mesh raised one by half in one metal, and made a large imaginary one real in another.", "The spectrum is that of this magnetic state, and weak moments that the real metal lacks could hide an instability.", "An instability that the Fermi surface causes between the calculated wavevectors could be missed, as could a weak one to a uniform strain.", "The Debye temperature is that of a Debye spectrum with the same mean frequency, and can lie far from the usual one, which rests on the sound waves.", "The dispersion's lines are in the reciprocal axes of the conventional cell, and run from Γ up to the wave that doubles the primitive cell. A point with * is interpolated, which is least sure for the lowest branches, and can make a real mode imaginary.", "The remaining notes are on the crystal's structure and ground state.", "Without a U, r²SCAN can turn an insulating oxide or halide with moments into a metal.", "r²SCAN can give a metal moments that are too large, or that the real one lacks, and can choose the wrong order."], "caution": "Some of these results are doubtful; see the notes after them.", "structure": {"cell": {"a": 7.38}, "sites": [["Na", "2a", 0, 0, 0], ["Cu", "6b", 0, 0.5, 0.5], ["Ru", "8c", 0.25, 0.25, 0.25], ["O", "24g", 0, 0.1755, 0.3118]], "relaxed_in": "r²SCAN", "starting_structure": "a measured one from the Crystallography Open Database"}, "values": {"has_imaginary_modes": false, "highest_frequency_cm-1": 666, "optical_frequencies_at_gamma_cm-1": [144, 144, 144, 158, 158, 158, 170, 182, 182, 182, 186, 186, 186, 187, 187, 228, 228, 228, 271, 271, 277, 277, 277, 280, 280, 280, 335, 335, 335, 365, 365, 365, 379, 468, 468, 468, 482, 521, 521, 521, 535, 535, 542, 558, 558, 558, 560, 560, 589, 589, 589, 611, 611, 611, 615, 615, 615], "frequencies_at_zone_boundary_cm-1": {"H": [110, 110, 110, 158, 158, 158, 158, 158, 158, 176, 176, 176, 184, 184, 184, 204, 204, 204, 223, 223, 223, 244, 263, 263, 263, 273, 273, 289, 289, 289, 327, 327, 327, 353, 353, 405, 472, 472, 472, 530, 530, 530, 530, 530, 530, 552, 552, 552, 560, 560, 566, 581, 581, 581, 585, 585, 596, 596, 596, 666], "N": [110, 114, 117, 122, 148, 154, 159, 162, 163, 164, 176, 178, 182, 188, 199, 208, 219, 219, 225, 232, 237, 255, 256, 257, 261, 264, 282, 307, 311, 317, 318, 326, 334, 342, 358, 385, 472, 472, 477, 525, 526, 533, 544, 548, 556, 558, 558, 565, 567, 571, 574, 574, 579, 582, 592, 595, 606, 612, 618, 630]}, "dispersion_cm-1": {"(ζ, 0, 0)": {"ζ = 0": [0, 0, 0, 144, 144, 144, 158, 158, 158, 170, 182, 182, 182, 186, 186, 186, 187, 187, 228, 228, 228, 271, 271, 277, 277, 277, 280, 280, 280, 335, 335, 335, 365, 365, 365, 379, 468, 468, 468, 482, 521, 521, 521, 535, 535, 542, 558, 558, 558, 560, 560, 589, 589, 589, 611, 611, 611, 615, 615, 615], "ζ = 1/2*": [76, 78, 135, 147, 147, 150, 158, 158, 163, 164, 170, 176, 177, 178, 195, 196, 213, 217, 228, 229, 242, 246, 247, 253, 277, 280, 282, 299, 306, 308, 311, 337, 341, 348, 359, 390, 471, 472, 474, 511, 525, 536, 544, 546, 546, 549, 552, 555, 560, 561, 563, 579, 581, 589, 591, 597, 608, 609, 612, 640], "ζ = 1": [110, 110, 110, 158, 158, 158, 158, 158, 158, 176, 176, 176, 184, 184, 184, 204, 204, 204, 223, 223, 223, 244, 263, 263, 263, 273, 273, 289, 289, 289, 327, 327, 327, 353, 353, 405, 472, 472, 472, 530, 530, 530, 530, 530, 530, 552, 552, 552, 560, 560, 566, 581, 581, 581, 585, 585, 596, 596, 596, 666]}, "(ζ, ζ, 0)": {"ζ = 0": [0, 0, 0, 144, 144, 144, 158, 158, 158, 170, 182, 182, 182, 186, 186, 186, 187, 187, 228, 228, 228, 271, 271, 277, 277, 277, 280, 280, 280, 335, 335, 335, 365, 365, 365, 379, 468, 468, 468, 482, 521, 521, 521, 535, 535, 542, 558, 558, 558, 560, 560, 589, 589, 589, 611, 611, 611, 615, 615, 615], "ζ = 1/4*": [55, 75, 117, 140, 146, 150, 151, 157, 160, 162, 171, 174, 179, 185, 186, 203, 207, 209, 219, 229, 237, 258, 268, 270, 272, 272, 281, 297, 300, 323, 327, 328, 351, 356, 358, 383, 469, 470, 473, 499, 530, 533, 540, 541, 544, 549, 552, 562, 566, 566, 571, 575, 576, 585, 593, 600, 610, 619, 620, 625], "ζ = 1/2": [110, 114, 117, 122, 148, 154, 159, 162, 163, 164, 176, 178, 182, 188, 199, 208, 219, 219, 225, 232, 237, 255, 256, 257, 261, 264, 282, 307, 311, 317, 318, 326, 334, 342, 358, 385, 472, 472, 477, 525, 526, 533, 544, 548, 556, 558, 558, 565, 567, 571, 574, 574, 579, 582, 592, 595, 606, 612, 618, 630]}, "(ζ, ζ, ζ)": {"ζ = 0": [0, 0, 0, 144, 144, 144, 158, 158, 158, 170, 182, 182, 182, 186, 186, 186, 187, 187, 228, 228, 228, 271, 271, 277, 277, 277, 280, 280, 280, 335, 335, 335, 365, 365, 365, 379, 468, 468, 468, 482, 521, 521, 521, 535, 535, 542, 558, 558, 558, 560, 560, 589, 589, 589, 611, 611, 611, 615, 615, 615], "ζ = 1/2*": [126, 126, 139, 139, 139, 156, 156, 156, 165, 165, 165, 183, 183, 183, 186, 222, 222, 222, 228, 249, 249, 249, 263, 263, 273, 273, 273, 303, 303, 303, 314, 314, 347, 347, 347, 377, 478, 478, 478, 533, 533, 533, 540, 554, 554, 559, 559, 559, 570, 570, 570, 593, 593, 593, 593, 604, 604, 615, 615, 615], "ζ = 1": [110, 110, 110, 158, 158, 158, 158, 158, 158, 176, 176, 176, 184, 184, 184, 204, 204, 204, 223, 223, 223, 244, 263, 263, 263, 273, 273, 289, 289, 289, 327, 327, 327, 353, 353, 405, 472, 472, 472, 530, 530, 530, 530, 530, 530, 552, 552, 552, 560, 560, 566, 581, 581, 581, 585, 585, 596, 596, 596, 666]}}, "density_of_states": {"bin_width_cm-1": 40, "percent_of_modes": [0, 1, 3, 10, 12, 9, 10, 7, 7, 2, 0, 5, 1, 13, 14, 6, 1]}, "mean_frequency_cm-1": 360, "mean_frequency_by_element_cm-1": {"Na": 158, "Cu": 240, "Ru": 245, "O": 445}, "debye_temperature_of_the_mean_frequency_K": 691, "widest_gap_cm-1": 63, "branch_groups": [{"branches": 35, "range_cm-1": [0, 365], "kinetic_energy_percent": {"O": 36, "Ru": 32, "Cu": 23}}, {"branches": 1, "range_cm-1": [377, 405], "kinetic_energy_percent": {"O": 80, "Ru": 15}}, {"branches": 24, "range_cm-1": [468, 666], "kinetic_energy_percent": {"O": 94}}], "zero_point_energy_meV_per_atom": 67.0, "vibrational_free_energy_meV_per_atom": {"50 K": 67, "100 K": 66, "200 K": 58, "298 K": 43, "600 K": -38, "1000 K": -202}, "vibrational_entropy_J_per_K_mol_atoms": {"50 K": 0.6, "100 K": 3.6, "200 K": 11.1, "298 K": 17.9, "600 K": 32.9, "1000 K": 45.1}, "isochoric_heat_capacity_J_per_K_mol_atoms": {"50 K": 1.9, "100 K": 7.2, "200 K": 14.9, "298 K": 19.1, "600 K": 23.2, "1000 K": 24.3}, "isochoric_specific_heat_at_298_K_J_per_g_K": 0.471, "mean_on_site_force_constant_N_per_m": {"Na": 35, "Cu": 269, "Ru": 423, "O": 210}, "rms_displacement_along_one_axis_at_298_K_Å": {"Na": 0.119, "Cu": 0.061, "Ru": 0.049, "O": 0.075}, "rms_displacement_along_one_axis_at_0_K_Å": {"Na": 0.069, "Cu": 0.037, "Ru": 0.029, "O": 0.054}}, "measured": ["Measured: Debye temperature 529 K (polycrystal, calorimetric, T³ term of the heat capacity)."], "ground_state": {"method": "r²SCAN", "program": "dft", "energy_above_hull_meV_per_atom": 0, "magnetic_order": "ferrimagnetic"}, "notes_on_the_results": {"notes": ["The zone's boundary is listed only where a wave doubles the cell. The softest mode there has 55% of its kinetic energy on Ru and 45% on O. O moves furthest.", "It's calculated as a metal, without LO–TO splitting, so if the real crystal has a gap, the top of each band of modes may be too low.", "The remaining notes are on the crystal's structure and ground state.", "The ground state leaves out spin–orbit coupling, which is strong on Ru, and can change or remove the moments, and with them the order and any gap."]}, "run_times": {"this_property": ["r²SCAN single point, 29 runs (spin-polarised): from 15 s (20 atoms, 8×8×8 k-mesh) to 21 min (40 atoms, 256 k-points) on 16 vCPUs, summing to 2.9 h.", "phonopy, phonon spectrum and thermal properties from given force constants (20 atoms): 1 s on 4 vCPUs (AMD EPYC).", "phonopy, phonon density of states from given force constants (20 atoms): 1 s on 4 vCPUs (AMD EPYC).", "phonopy, phonon dispersion from given force constants (20 atoms): 1 s on 4 vCPUs (AMD EPYC).", "Together these used 47 vCPU-hours."]}}